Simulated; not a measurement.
{"formula": "Sc6P2S3", "space_group": "C2/m", "property": "electric field gradients and quadrupole couplings", "method": {"name": "r²SCAN", "program": "dft", "known_error": "In our tests on 74 crystals, 83 quadrupole couplings of various elements lay typically 10% from the measured ones, and within 25% four times in five, though small ones can be far off."}, "notes": ["The gradients are for atoms at rest. Vzz is the tensor's principal value of largest size. A coupling is the size of eQVzz/h, for the isotope's tabulated quadrupole moment Q (Stone, IAEA, INDC(NDS)-0833, 2021). A site's number counts its element's sites in the structure's order."], "caution": "Some of these results are doubtful; see the notes after them.", "values": {"sites": {"Sc1": {"Vzz_1e21_V_per_m2": 2.22, "asymmetry": 0.07, "Vzz_axis": "towards a neighbouring S", "isotope": "45Sc", "quadrupole_coupling_size_MHz": 11.8, "highest_NQR_line_MHz": 2.53}, "Sc2": {"Vzz_1e21_V_per_m2": 2.28, "asymmetry": 0.11, "Vzz_axis": "towards a neighbouring S", "isotope": "45Sc", "quadrupole_coupling_size_MHz": 12.1, "highest_NQR_line_MHz": 2.59}, "P": {"Vzz_1e21_V_per_m2": -0.32, "asymmetry": 0.61}, "S1": {"Vzz_1e21_V_per_m2": -1.12, "asymmetry": 0.46, "isotope": "33S", "quadrupole_coupling_size_MHz": 1.89, "highest_NQR_line_MHz": 0.976}, "S2": {"Vzz_1e21_V_per_m2": 0.64, "asymmetry": 0.97, "isotope": "33S", "quadrupole_coupling_size_MHz": 1.07, "highest_NQR_line_MHz": 0.612}}}, "structure": {"cell": {"a": 6.362, "b": 11.001, "c": 6.406, "beta": 109.33}, "sites": [["Sc", "4i", 0.2406, 0, 0.2502], ["Sc", "8j", 0.2453, 0.1717, 0.7523], ["P", "4g", 0, 0.1665, 0], ["S", "2c", 0, 0, 0.5], ["S", "4h", 0, 0.3346, 0.5]], "relaxed_in": "r²SCAN", "starting_structure": "a calculated one from the Alexandria database"}, "ground_state": {"method": "r²SCAN", "program": "dft", "energy_above_hull_meV_per_atom": 13, "magnetic_order": "none"}, "notes_on_the_results": {"notes": ["At P, S1 and S2, a coarser mesh of k-points may change the gradient by up to a quarter, or by 0.04 × 10²¹ V/m² where it is small.", "Where the asymmetry is near 1, Vzz's sign and axis say little."]}, "run_times": {"this_property": ["r²SCAN single point with electric field gradients, 2 runs (11 atoms): 12 s (8×8×8 k-mesh) and 19 s (864 k-points) on 16 vCPUs (AMD EPYC)."]}}